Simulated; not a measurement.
{"formula": "MoTe2", "space_group": "P6_3/mmc", "property": "point defect", "of": {"defect": "Pm on Mo's site"}, "method": {"name": "HSE06 supercell at one k-point, with the atoms relaxed from where r²SCAN+rVV10 left them after a search in PBEsol, and corrected for its size, with r²SCAN+rVV10's changes of energy in a larger supercell of 114 atoms, with the 4f electrons of Pm held in the core, as many as Pm³⁺ has", "program": "VASP 6.6.1, with our DFT code for the band gap and the permittivities, and pydefect 0.10.1 for the correction", "known_error": "This sort of defect wasn't checked systematically, but donors' levels deeper than 0.1 eV were 0.3 eV from measured ones on average, and anion vacancies' 0.5 eV; any level at which the 4f shell of Pm gains or loses an electron is missing, and so is any charge that needs one; those tests had no larger supercell and no relaxation in the hybrid."}, "notes": ["Charges from +3 to −1 were calculated, in a supercell of 54 atoms whose images lie 10.6 Å apart. There, at one mean-value k-point, away from Γ, VASP relaxed 19 defect structures with PBEsol, and then, with r²SCAN+rVV10, the best at each charge that the defect held. A relaxation stops, often at its first step in the second functional, once it is predicted to gain under 4 meV more in the first or 8 meV in the second, and that gain is counted. One that runs out of steps may have up to 50 meV left. The size correction (after Kumagai and Oba) uses a static permittivity of 9 to 20 by axis.", "The 4f electrons of Pm are held in the core, so any band edge, level or trapping that they would bring is left out.", "The remaining notes are on the crystal's structure and ground state.", "Without spin–orbit coupling, a narrow gap in r²SCAN+rVV10 of a compound of Sb, Te, Hg or Tl can be too wide as well as too narrow."], "values": {"host_band_gap_eV": 1.21, "stable_charges": [0, -1], "further_charges_may_be_stable": true, "transition_levels": [{"charges": "0/-1", "above_valence_band_eV": 0.41, "below_conduction_band_eV": 0.8}], "capture_of_a_carrier": {"charge_before": 0, "captures": "electron", "zero_phonon_line_eV": 0.8, "relaxation_energy_eV": 0.07, "mean_phonon_energy_meV": null, "huang_rhys_factor": null, "classical_barrier_to_nonradiative_capture_eV": null, "emission_peak_if_radiative_eV": 0.73, "emission_width_at_300_K_eV": 0.14}}, "structure": {"cell": {"a": 3.542, "c": 14.18}, "sites": [["Mo", "2c", "1/3", "2/3", 0.25], ["Te", "4f", "1/3", "2/3", 0.6234]], "relaxed_in": "r²SCAN+rVV10", "starting_structure": "a measured one from the Crystallography Open Database"}, "ground_state": {"method": "r²SCAN+rVV10", "program": "our DFT code", "energy_above_hull_meV_per_atom": 0, "magnetic_order": "none"}, "notes_on_the_results": {"notes": ["VASP then relaxed the perfect cell and three of the defect's structures in HSE06, on the same lattice but without dispersion forces. The perfect cell's atoms moved by up to 0.02 Å, which gained 0.18 eV, and the defect's structures were given the same moves beforehand. The valence-band top is the perfect cell's highest level, moved by r²SCAN's step from its k-point to the true top. The gap of 1.21 eV is HSE06's by our DFT code on r²SCAN's structure, plus the 0.02 eV by which relaxing widened it at the cell's k-point. These values leave out spin–orbit coupling, which narrows the ground state's gap by 0.02 eV.", "With r²SCAN+rVV10, VASP also relaxed the states that are stable or nearly so in a larger supercell, of 114 atoms whose images lie 15.4 Å apart, and corrected them likewise. That changed their energies by −0.24 eV at 0 and −0.23 eV at −1. HSE06 wasn't run in that cell, and its energies at those charges are given the same changes.", "As the Fermi level rises through the gap, the defect's charge goes from 0 to −1. (0/−1) lies 0.41 eV above the valence-band top and 0.80 eV below the conduction-band bottom. No positive state was found to be stable in the gap (though the crossing (+1/0) lies only 0.38 eV inside the valence band).", "Counting from the valence-band top, the study from r²SCAN+rVV10's energies, in HSE06's gap of 1.19 eV on r²SCAN's structure, has (0/−1) at 0.45 eV.", "At a charge of −1, with two unpaired electrons and 86% of the atoms' spin on eight Mo, it has 6 Te at 2.95 Å, where Mo had 6 Te at 2.70 Å. At a charge of 0, with one unpaired electron and 85% of the atoms' spin on six Mo, it has 6 Te at 2.96 Å, where Mo had 6 Te at 2.70 Å.", "The defect's own relaxation in HSE06 gained 0.06 eV at +1, 0.01 eV at 0 and 0.01 eV at −1.", "At a charge of 0 the defect can capture an electron from the conduction-band bottom, which frees 0.80 eV. The atoms then move, by 1.5 amu^½ Å in mass-weighted distance, and give 0.07 eV to phonons, so the emission peaks at 0.73 eV. They relax too little within the cell for the phonons' energy to be told from noise, but by a classical estimate the band is 0.14 eV wide at half its height at 300 K. As it came, that energy is 18 meV, for a Huang–Rhys factor of 3.7, which is only for information. The two states' parabolas cross 2.0 eV up, which is the classical barrier to capture without light. Any error in HSE06's gap passes into these energies. This isn't the light of a transition within Pm's own d or f shells, which wasn't calculated. With so little relaxation the barrier can't be told from noise either. In our one test, HSE06 put the emission of C in GaN 0.6 eV too low.", "No charge more negative than −1 was calculated, though it may reach one, so a level may be missing. This Pm has three valence electrons fewer than the Mo that it replaces, so the defect could take electrons as far as a charge of −3, and may well have further acceptor levels. Each charge's spin was chosen in PBEsol, at a k-point that splits degenerate levels, so a higher one may be the true one. Only the nearest neighbours are listed, so longer bonds may be left out."]}, "run_times": {"this_property": ["Our DFT code, r²SCAN single point, 2 runs (6 atoms): 9 s (363 k-points) and 11 s (98 k-points) on 4 vCPUs.", "Our DFT code, r²SCAN single point with band energies, 3 runs (6 atoms): from 5 s (243 k-points, bands at 14 k-points) to 10 s (243 k-points, bands at 91 k-points) on 4 vCPUs, summing to 21 s.", "Our DFT code, HSE06 single point with band energies (6 atoms, 128 k-points, bands at 3 k-points): 39 s on 16 vCPUs (AMD EPYC).", "Our DFT code, HSE06 single point (6 atoms, 128 k-points): 21 s on 16 vCPUs (AMD EPYC).", "Our DFT code, r²SCAN DFPT Γ-point phonons, permittivity and Born charges with their ground state (6 atoms, 243 k-points, 243-point k-mesh for the density and further k-points of its own for the field's response): 24 s on 16 vCPUs (AMD EPYC).", "pydefect, finite-size charge corrections, 25 runs: 2 to 4 s each on 4 vCPUs, summing to 57 s.", "Its runs, timed or not, include those on the perfect crystal, and the semilocal search for the defect's structures."]}}